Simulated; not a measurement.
{"formula": "C10H14B2Cl4MnN2O4", "space_group": "P-1", "property": "effective masses", "method": {"name": "r²SCAN+rVV10 without spin–orbit coupling or phonons, as the bare bands' conductivity masses, averaged over each edge's carriers at 300 K", "program": "The DFT code and BoltzTraP2 26.3.1", "known_error": "We have no test on magnets or on bands as narrow as its electrons' and holes', whose masses depend strongly on the functional, and whose real carriers often hop as small polarons."}, "notes": ["A carrier's mass is the harmonic mean over directions.", "The distance to the next band is the least at one k-point, among the states within 0.1 eV of the edge.", "The moments are held in their order, which a real crystal may have lost at 300 K. Another order, even of nearly the same energy, can halve or double a heavy mass.", "Values are capped at 50 mₑ. A heavier mass is only rough, and the interpolation's noise can make it far too light.", "The magnetic cell is 4 times as large as the crystal's primitive cell. That folds the bands, so the next band can be the same one, brought from another wavevector.", "The remaining notes are on the crystal's structure and ground state.", "Without a U, the gap in r²SCAN+rVV10 of a compound with moments on an open d shell can be several times too narrow.", "r²SCAN+rVV10 can choose the wrong magnetic order, or give one to a crystal that really has none."], "caution": "Some of these results are doubtful; see the notes after them.", "structure": {"cell": {"a": 3.678, "b": 7.844, "c": 13.992, "alpha": 84.79, "beta": 81.95, "gamma": 79.9}, "sites": [["N", "2i", 0.4796, 0.3816, 0.7826], ["H", "2i", 0.0509, 0.0438, 0.309], ["H", "2i", 0.1118, 0.1102, 0.5451], ["H", "2i", 0.3057, 0.5137, 0.4508], ["H", "2i", 0.325, 0.2258, 0.2009], ["H", "2i", 0.4069, 0.2774, 0.827], ["H", "2i", 0.5075, 0.7559, 0.3369], ["H", "2i", 0.4759, 0.5213, 0.9006], ["Mn", "1a", 0, 0, 0], ["B", "2i", 0.1855, 0.1925, 0.4078], ["C", "2i", 0.303, 0.3469, 0.3361], ["C", "2i", 0.356, 0.499, 0.3738], ["C", "2i", 0.3605, 0.3386, 0.2357], ["C", "2i", 0.4639, 0.6345, 0.3131], ["C", "2i", 0.4725, 0.4767, 0.1774], ["O", "2i", 0.0682, 0.0524, 0.3782], ["O", "2i", 0.2005, 0.2055, 0.5029], ["Cl", "2i", 0.0913, 0.0398, 0.8148], ["Cl", "2i", 0.397, 0.2248, 0.0029]], "relaxed_in": "r²SCAN+rVV10", "starting_structure": "a measured one from the Crystallography Open Database"}, "values": {"electron_mass_mₑ": 4.1, "electron_masses_by_direction_mₑ": {"at 12° from [1−10]": 2.4, "at 28° from [110]": 3.3, "normal to the ab plane": 46}, "electron_density_of_states_mass_mₑ": 3.3, "effective_density_of_conduction_states_at_300_K_per_cm3": 1.5e+20, "distance_to_the_next_conduction_band_of_its_spin_eV": 0.0, "hole_mass_mₑ": "over 50", "hole_masses_by_direction_mₑ": {"at 6° from a": 23, "at 7° from the normal to the ac plane": "over 50", "normal to the ab plane": "over 50"}, "hole_density_of_states_mass_mₑ": 9.5, "effective_density_of_valence_states_at_300_K_per_cm3": 7.4e+20, "distance_to_the_next_valence_band_of_its_spin_eV": 0.02}, "ground_state": {"method": "r²SCAN+rVV10", "program": "dft", "energy_above_hull_meV_per_atom": 183, "magnetic_order": "antiferromagnetic"}, "notes_on_the_results": {"notes": ["Holes: 22.6 mₑ at 6° from a, 78 at 7° from the normal to the ac plane and 21000 normal to the ab plane, with a harmonic mean of 53. Their density-of-states mass, with all bands and valleys, is 9.54 mₑ. At the edge's own wavevector, the next band of its spin lies 0.07 eV lower. Among the states within 0.1 eV of the edge, that vertical distance falls to about 0.02 eV.", "The gap of these bands, 1.28 eV, is well under HSE06's, 2.62, so their edges may be other states than the real ones, or have other shapes."]}, "run_times": {"this_property": ["r²SCAN+rVV10 single point with band energies, 8 runs (148 atoms, 36 k-points, spin-polarised): from 93 s (bands at 1 k-point) to 10 min (bands at 168 k-points) on 16 vCPUs (AMD EPYC), summing to 56 min.", "BoltzTraP2, band interpolation and Boltzmann transport (148 atoms, 24 bands, 255 irreducible k-points): 4 s on 4 vCPUs (Intel Xeon).", "Together these used 15 vCPU-hours."]}}